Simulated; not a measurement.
{"formula": "La2TiO5", "space_group": "Pnma", "property": "point defect", "of": {"defect": "O vacancy", "site": ["O", "4c", 0.2618, 0.25, 0.3758]}, "method": {"name": "r²SCAN supercell at one k-point, searched from several starting structures in PBEsol, corrected for its size, and set against HSE06's band edges", "program": "VASP 6.6.1, with our DFT code for the band edges and the permittivity, and pydefect 0.10.1 for the correction", "known_error": "Seven anion vacancies' levels were 0.6 eV from measured ones on average; formation energies were 0.5 eV off for Schottky and Frenkel pairs, nearly all in halides, and a like calculation of neutral oxygen vacancies was 0.8 eV off."}, "notes": ["The remaining notes are on the crystal's structure and ground state.", "In a wide-gap oxide of Ti, V, Nb, Ta, Mo or W, the gap in r²SCAN is typically 0 to 15% below the measured edge of absorption, by our tests."], "caution": "Some of these results are doubtful; see the notes after them.", "structure": {"cell": {"a": 11.038, "b": 3.929, "c": 11.431}, "sites": [["La", "4c", 0.096, 0.25, 0.2157], ["La", "4c", 0.1364, 0.25, 0.5608], ["Ti", "4c", 0.1935, 0.25, 0.8722], ["O", "4c", 0.0385, 0.25, 0.8299], ["O", "4c", 0.2264, 0.25, 0.0337], ["O", "4c", 0.2618, 0.25, 0.3758], ["O", "4c", 0.2811, 0.25, 0.7298], ["O", "4c", 0.4915, 0.25, 0.102]], "relaxed_in": "r²SCAN", "starting_structure": "a measured one from the Crystallography Open Database"}, "values": {"host_band_gap_eV": 5.12, "stable_charges": [2, 1, 0], "further_charges_may_be_stable": true, "transition_levels": [{"charges": "+2/+1", "above_valence_band_eV": 4.04, "below_conduction_band_eV": 1.08}, {"charges": "+1/0", "above_valence_band_eV": 4.04, "below_conduction_band_eV": 1.08}], "formation_energy_with_fermi_level_at_valence_band_top_eV": {"+2": -7.5, "+1": -3.46, "0": 0.59}, "formation_energy_with_fermi_level_in_mid_gap_eV": -2.38, "growth_for_these_energies": {"favours_the_defect": "most", "chemical_potentials_from_elements_at_0_K_eV": {"O": -5.24}, "in_equilibrium_with": ["solid La₂O₃ from the Materials Project", "solid LaTiO₃ from the Materials Project"]}, "opposite_growth": {"chemical_potentials_from_elements_at_0_K_eV": {"O": -1.1}, "in_equilibrium_with": ["O₂ gas at 1000 K and 1 bar"], "adds_to_formation_energy_eV": 4.13}, "unpaired_electrons": {"+2": 0, "+1": 1, "0": 0}, "capture_of_a_carrier": {"charge_before": 1, "captures": "hole", "zero_phonon_line_eV": 4.04, "relaxation_energy_eV": 1.22, "mean_phonon_energy_meV": 55, "huang_rhys_factor": 22.1, "classical_barrier_to_nonradiative_capture_eV": 1.63, "emission_peak_if_radiative_eV": 2.82, "emission_width_at_300_K_eV": 0.69}}, "ground_state": {"method": "r²SCAN", "program": "our DFT code", "energy_above_hull_meV_per_atom": 0, "magnetic_order": "none"}, "notes_on_the_results": {"notes": ["Charges from +2 to 0 were calculated, in a supercell of 96 atoms whose images lie 11.0 Å apart. There, at one mean-value k-point, away from Γ, VASP relaxed nine defect structures with PBEsol, and then, with r²SCAN, the best at each charge that the defect held. A relaxation stops, often at its first step in the second functional, once it is predicted to gain under 4 meV more in the first or 8 meV in the second, and that gain is counted. One that runs out of steps may have up to 50 meV left. The size correction (after Kumagai and Oba) uses a static permittivity of 15 to 72 by axis. Of three sites it is on the one that is lowest at a charge of +2, by 0.81 and 0.83 eV in PBEsol. Its other charges were started only there, and on another site its levels may differ. Of the five sites that O has, only three were calculated.", "Aligned by the mean electrostatic potential, HSE06's valence-band top lies 0.69 eV below r²SCAN's, and its conduction-band bottom 0.60 eV above r²SCAN's, whose gap is 3.84 eV with the supercell's settings. Unless it is said below, a deep level stays put while those edges move, so its depth changes by that edge's shift.", "At a charge of +2, its 2 nearest Ti (at first 2.03 Å away) move about 0.25 Å outwards. At a charge of +1, with one unpaired electron and 65% of the atoms' spin on two Ti, its 2 nearest Ti (at first 2.03 Å away) move about 0.2 Å outwards. At a charge of 0, its 2 nearest Ti (at first 2.03 Å away) move about 0.15 Å outwards.", "At a charge of +1 the defect can capture a hole from the valence-band top, which frees 4.04 eV. The atoms then move, by 2.9 amu^½ Å in mass-weighted distance, and give 1.22 eV to phonons, so the emission peaks at 2.82 eV. Of that relaxation, 0.36 eV is the correction for the cell's size, mostly for the ions' polarisation beyond it. The motion and its forces are only those within the cell. By the forces that set off that motion, the phonons' mean energy is 55 meV, and so the Huang–Rhys factor is 22. That makes the band 0.61 eV wide at half its height in the cold, and 0.69 eV at 300 K. The two states' parabolas cross 1.6 eV up, which is the classical barrier to capture without light. Any error in HSE06's gap passes into these energies. Stiff modes rule the phonons' mean energy, so the Huang–Rhys factor is a lower bound. The hole is taken from its band's edge, though by this method it first traps itself in this crystal, by 0.90 eV, which would lower the zero-phonon line by as much. In our tests in GaN, this method's emission peaks were 0.15 to 0.9 eV too low.", "No run was made at a negative charge, since the search stops where PBEsol shows no level of the defect's own for more electrons, so such a state isn't ruled out.", "O₂ is taken as no richer than at 1000 K and 1 bar, and all else is at 0 K. With the Fermi level less than 3.75 eV above the valence-band top its energy is below zero, so it would form until it had pushed the Fermi level back.", "The charge +1 is stable by only 0.01 eV, which is within this method's error, so it may not be stable at all. In such a compound of Ti, HSE06's gap may be too wide as well as too narrow, and the levels' depths err with it. The edges' error also passes into the formation energies of charged states, and of those with a shallow or localised carrier."]}, "run_times": {"this_property": ["Our DFT code, r²SCAN single point (32 atoms, 20 k-points): 21 s on 4 vCPUs (AMD EPYC).", "Our DFT code, HSE06 single point with band energies (32 atoms, 12 k-points, bands at 2 k-points): 4.9 min on 16 vCPUs (AMD EPYC).", "Our DFT code, r²SCAN single point with band energies (32 atoms, 48 k-points, bands at 4 k-points): 12 s on 16 vCPUs (AMD EPYC).", "Our DFT code, r²SCAN DFPT Γ-point phonons, permittivity and Born charges with their ground state (32 atoms, 20 k-points, further k-points of its own for the field's response): 1.9 min on 16 vCPUs (AMD EPYC).", "pydefect, finite-size charge corrections, 10 runs: 2 to 4 s each on 4 vCPUs (AMD EPYC), summing to 37 s.", "Its runs, timed or not, include those on the perfect crystal, and any on an element, but not those behind its hull of competing phases."]}}